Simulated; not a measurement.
{"formula": "AuCr(SO4)2", "space_group": "C2/m", "property": "magnetic ordering temperature, exchange couplings and magnons", "method": {"name": "r²SCAN+U (U = 1 eV on Cr) fit to collinear orders' energies, with a classical Monte Carlo", "program": "The DFT code and UppASD 6.0.2", "known_error": "On oxides and fluorides with a U it was mostly too low, and came within a quarter of the measured ordering temperature for 7 of 9 in our first test but only 1 of 11 in a second, where it gave 0.1 to 2 times the measured one, and it was far too high for a ferromagnetic iodide."}, "notes": ["These values belong to the calculated collinear order, which may well not be the real one, and another order would have others.", "The couplings are from the energies of collinear orders, with the relaxed crystal held. 10 runs were made, in cells of up to 24 atoms. The k-meshes have 30 to 36 points.", "The model leaves out anisotropy, which can hold a collinear order against a small gain.", "The Curie–Weiss temperature is much rougher than an ordering temperature, and can have the wrong sign where couplings compete.", "A coupling's neighbours are the number of such pairs that an atom of its first site has, on average.", "With the same couplings, quantum spins S would have mean-field and Curie–Weiss temperatures (S + 1)/S times as large as these classical ones.", "With a U the couplings and magnons may still be too strong. Classical spins order too low, which can hide that in the temperature.", "The values leave out spin–orbit coupling.", "The remaining notes are on the crystal's structure and ground state.", "In our tests on oxides, the gap in r²SCAN with a U missed measured ones by 0.5 eV on average, and was about as often too wide as too narrow.", "With spin–orbit coupling a gap in r²SCAN+U is usually too narrow, so it needn't be nearer the real one than the gap without.", "r²SCAN+U can choose the wrong magnetic order, or give one to a crystal that really has none."], "caution": "Some of these results are doubtful; see the notes after them.", "structure": {"cell": {"a": 8.336, "b": 5.16, "c": 8.031, "beta": 100.57}, "sites": [["Au", "2a", 0, 0, 0], ["Cr", "2c", 0, 0, 0.5], ["S", "4i", 0.3206, 0, 0.3039], ["O", "4i", 0.2138, 0, 0.4304], ["O", "4i", 0.2352, 0, 0.127], ["O", "8j", 0.0736, 0.2673, 0.6729]], "relaxed_in": "r²SCAN+U (U = 1 eV on Cr)", "starting_structure": "a calculated one from the Alexandria database"}, "values": {"neel_temperature_K": null, "mean_field_temperature_K": 19, "curie_weiss_temperature_K": -14, "model_keeps_the_order": false, "magnon_bandwidth_meV": null, "mean_spins_with_what_they_induce_μB": {"Cr": 3.0}, "chief_couplings": [{"pair": "Cr–Cr", "distance_Å": 4.9, "neighbours": 4, "spins": "half opposed", "J_meV": 0.29}, {"pair": "Cr–Cr", "distance_Å": 5.16, "neighbours": 2, "spins": "opposed", "J_meV": -2.42}, {"pair": "Cr–Cr", "distance_Å": 8.03, "neighbours": 2, "spins": "parallel", "J_meV": 0.01}, {"pair": "Cr–Cr", "distance_Å": 8.73, "neighbours": 4, "spins": "half opposed", "J_meV": 0.01}]}, "ground_state": {"method": "r²SCAN+U", "program": "dft", "energy_above_hull_meV_per_atom": 63, "magnetic_order": "antiferromagnetic"}, "notes_on_the_results": {"notes": ["They are fitted to E = −Σ J e·e over pairs of unit vectors, so a positive J favours parallel spins. There are 4 couplings, out to 8.7 Å, which take in those of longer bonds. The fit has no separate term for one bond within that reach, at 8.34 Å, so its coupling is either missing or taken in by others. The fit misses the energies by 0.01 meV per spin, where those energies span 5.4 meV per spin.", "All of one atom's couplings add up to: Cr +4.85 meV. In such a sum each counts as positive where it favours this order. In the model, parallel spins lie 4.2 meV per spin above this order, with the structure held.", "Cooled in UppASD, the model ends in a spiral or canted state, 0.02 meV per spin below this order. That gain is 0.7% of the cooled state's energy. In that state the Cr–Cr pairs at 4.90 Å that are opposed in this order have a mean cosine of +0.16, and the Cr–Cr pairs at 4.90 Å that are parallel in this order have a mean cosine of 0.00.", "In a classical Monte Carlo (UppASD) the cooled state orders at 2.1 K, against 19 K in mean field. Since that state isn't the collinear order that was calculated, only the mean-field figure, which is nearly the same for both, is given as a value. In two directions or three the order has next to no stiffness against a slow twist, since its couplings are weak there, or cancel. The Monte Carlo's figure then rests on what little holds the order together, and on the shape of the sample that was simulated, so it isn't given as a value. Whether and where the real crystal orders would also depend on quantum fluctuations and on the anisotropy, which is left out."]}, "run_times": {"this_property": ["r²SCAN+U single point, 8 runs (24 atoms, spin-polarised): from 9 s (36 k-points) to 14 s (32 k-points) on 16 vCPUs (AMD EPYC), summing to 89 s.", "r²SCAN+U single point, 2 runs (24 atoms, 30 k-points, spin-polarised): 20 to 28 s each on 4 vCPUs (AMD EPYC).", "UppASD, classical Heisenberg Monte Carlo temperature scan with the model's ground state and spin waves (2 spins and 12 couplings per cell, supercells of some thousands of spins): 27 s on 16 vCPUs (AMD EPYC).", "Together these used 34 vCPU-minutes."]}}